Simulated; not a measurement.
{"material": "YTe on β-Ga₂O₃(001)", "family": "contacts to zinc oxide and gallium oxide", "design": {"semiconductor": "beta-Ga2O3", "face": "(001)", "contact": "YTe"}, "name": "YTe on β-Ga₂O₃(001)", "semiconductor": "beta-Ga2O3", "semiconductor_face": "(001)", "contact": "YTe", "contact_structure": "relaxed from COD 9008769", "contact_space_group": "Fm-3m", "spin": "none, so any magnetic order is left out", "terminating_element": null, "segregated_element": null, "method": "Periodic cells of alternating semiconductor and contact, each with two interfaces and its own orientation of the contact, which takes the strain. The learned potential PET-MAD chose each cell's endings and arrangement. The DFT code then relaxed all but the semiconductor's middle in r²SCAN (PAW, 480 eV). A barrier joins r²SCAN's Fermi level to the bulk's HSE06 band edges through the electrostatic potential in that middle. It and the interface energy are means of the cell's two interfaces. The interface energy is against the bulk semiconductor and the strained contact, whose strain energy is the learned potential's, at the chemical potentials given, which are in the middle of any range that is left free, and against the pure element for any added atoms. That with no reservoir has each cell at the potentials that favour it least, of those that the two crystals allow. A relaxation has settled once its forces are under 0.12 eV/Å and the next step promises under 0.03 eV, or once they are under 0.35 eV/Å and two steps have gained under 0.03 eV.", "check_against_measurements": {"summary": "This method failed its comparison with measurements on such contacts. Against published electron barriers of 28 contacts on ZnO and β-Ga₂O₃, it was 0.57 eV off (root mean square), and 0.28 eV too low on average. The difference between two contacts was 0.75 eV off, which is worse than the 0.25 eV of predicting none, as it makes barriers vary with the metal far more than measured ones do. Compounds and interface energies are unchecked. That comparison came before the search was made to favour stoichiometric faces, and a rerun of most of its cases was still worse than predicting none. The calculated gaps of ZnO and β-Ga₂O₃ are only 2.50 and 4.19 eV, against a measured 3.35 (as quoted in Allen's thesis, University of Canterbury, 2008) and 4.88 (as quoted by Mock et al., Physical Review B 96, 245205, 2017), so hole barriers are probably too low. So these values are this method's, and aren't known to be a real contact's.", "properties": {}}, "notes": ["every interface is clean and at 0 K; the search lets the outer 3 to 4 Å of each crystal mix, which for a reactive metal can take up most or all of the contact, as that may be only 11 Å thick", "the search is short and can miss the lowest arrangement, and the barriers have no image lowering or band bending", "the k-mesh is shifted to leave out the zone's centre, so states at a band's very edge aren't sampled; a negative barrier means that the Fermi level lies in the band, and its size is rough", "in choosing the cells, any more or less O than a stoichiometric face has was priced at whichever end of the semiconductor's range of chemical potentials favours it least"], "caution": "Some of these results are doubtful; see the notes after them.", "electron_barrier_eV": 0.01, "hole_barrier_eV": 4.18, "hse06_band_gap_eV": 4.19, "interface_energy_J_per_m2": -3.94, "interface_energy_with_no_reservoir_J_per_m2": -0.94, "values_are": "means over the cells", "cells_without_a_result": 0, "barrier_standard_error_eV": 0.48, "barrier_standard_error_is": "from the difference between a cell's two interfaces", "chemical_potentials_against_the_elements_eV": {"Ga": -2.61, "O": -1.74, "Y": -1.54, "Te": -1.54}, "cells": [{"contact_face": "(110)", "contact_strains_percent": [4.5, -0.6], "area_angstrom2": 55.9, "formula": "Ga47O79Te11Y15", "electron_barrier_eV": 0.01, "hole_barrier_eV": 4.18, "interface_energy_J_per_m2": -3.94, "rough_electron_barriers_at_the_semiconductors_upper_and_lower_faces_from_the_field_in_its_middle_eV": [0.49, -0.47], "k_mesh": [4, 4, 1], "largest_force_eV_per_angstrom": 0.074, "relaxation_settled": true, "thickest_mixed_layer_angstrom": 2.0, "contact_atoms": 26, "contact_atoms_over_3.6_angstrom_from_the_semiconductors": 14, "structure_from_the_learned_potential": {"lattice_angstrom": [[4.557, 6.128, 0.0], [-4.557, 6.128, 0.0], [-0.277, -1.09, 39.144]], "species": ["Te", "Te", "Y", "O", "Y", "O", "O", "Te", "Y", "Y", "Y", "O", "O", "O", "O", "Ga", "Ga", "Ga", "O", "O", "O", "Ga", "Ga", "Ga", "O", "O", "O", "O", "O", "O", "Ga", "Ga", "Ga", "O", "O", "O", "Ga", "Ga", "Ga", "O", "O", "O", "O", "O", "O", "Ga", "Ga", "Ga", "O", "O", "O", "Ga", "Ga", "Ga", "O", "O", "O", "O", "O", "O", "Ga", "Ga", "Ga", "O", "O", "O", "Ga", "Ga", "Ga", "O", "O", "O", "O", "O", "O", "Ga", "Ga", "Ga", "O", "O", "O", "Ga", "Ga", "Ga", "O", "O", "O", "O", "O", "O", "Ga", "Ga", "Ga", "O", "O", "O", "Ga", "Ga", "Ga", "O", "O", "O", "O", "O", "O", "Ga", "Ga", "Ga", "O", "O", "O", "Ga", "Ga", "Ga", "O", "O", "O", "O", "O", "O", "Ga", "Ga", "Ga", "Ga", "O", "O", "O", "Ga", "O", "O", "Y", "O", "O", "Y", "O", "Y", "O", "Y", "Te", "Te", "Y", "Y", "Te", "Te", "Y", "Y", "Te", "Te", "Y", "Y", "Te", "Te"], "cartesian_positions_angstrom": [[-0.715, 10.793, -16.336], [-0.732, 4.541, -16.117], [-0.322, 1.55, -15.494], [1.304, 2.007, -14.254], [1.967, 4.049, -13.897], [3.308, 7.426, -13.645], [0.765, 5.796, -13.467], [0.333, 10.122, -12.801], [-1.047, 5.308, -12.377], [1.661, 7.324, -12.263], [0.459, 1.42, -12.204], [1.315, 3.497, -11.926], [-2.559, 6.389, -11.137], [3.14, 6.436, -10.785], [0.139, 6.288, -10.786], [-1.415, 3.414, -10.356], [0.101, 9.571, -10.252], [1.624, 3.375, -10.111], [1.564, 8.441, -9.993], [0.153, 2.236, -9.925], [-1.385, 8.553, -9.883], [-1.44, 6.624, -9.569], [1.545, 6.586, -9.414], [-0.096, 0.471, -9.324], [0.069, 10.862, -8.911], [1.582, 4.708, -8.852], [-1.48, 4.703, -8.844], [-3.007, 6.756, -8.195], [0.022, 6.751, -8.135], [3.018, 6.74, -8.054], [-2.993, 4.841, -7.468], [-0.027, 4.841, -7.431], [3.028, 4.82, -7.349], [1.516, 9.06, -7.194], [0.013, 2.918, -7.19], [-1.519, 9.051, -7.148], [-3.032, 8.057, -6.81], [0.006, 8.081, -6.801], [3.036, 8.132, -6.768], [-1.521, 5.202, -6.275], [0.025, 11.314, -6.3], [1.495, 5.19, -6.279], [3.038, 7.605, -5.042], [0.003, 7.611, -5.05], [-3.041, 7.602, -5.054], [-1.519, 4.751, -4.484], [0.0, 10.878, -4.484], [1.519, 4.751, -4.484], [-1.519, 9.885, -4.196], [0.0, 3.757, -4.196], [1.519, 9.885, -4.196], [-1.519, 7.976, -3.866], [0.0, 1.848, -3.866], [1.519, 7.976, -3.866], [-1.519, 6.085, -3.178], [0.0, 12.213, -3.178], [1.519, 6.085, -3.178], [3.038, 8.141, -2.462], [0.0, 8.141, -2.462], [-3.038, 8.141, -2.462], [3.038, 6.251, -1.775], [0.0, 6.251, -1.775], [-3.038, 6.251, -1.775], [3.038, 4.341, -1.445], [0.0, 4.341, -1.445], [-3.038, 4.341, -1.445], [-1.519, 3.348, -1.156], [0.0, 9.476, -1.156], [1.519, 3.348, -1.156], [-1.519, 6.604, -0.616], [0.0, 0.476, -0.616], [1.519, 6.604, -0.616], [-1.519, 2.88, 0.616], [0.0, 9.008, 0.616], [1.519, 2.88, 0.616], [-1.519, 6.136, 1.156], [0.0, 0.008, 1.156], [1.519, 6.136, 1.156], [3.038, 5.143, 1.445], [0.0, 5.143, 1.445], [-3.038, 5.143, 1.445], [-1.519, 9.361, 1.775], [0.0, 3.233, 1.775], [1.519, 9.361, 1.775], [-1.519, 7.471, 2.462], [0.0, 1.343, 2.462], [1.519, 7.471, 2.462], [-1.519, 3.399, 3.178], [0.0, 9.527, 3.178], [1.519, 3.399, 3.178], [3.038, 7.636, 3.866], [0.0, 7.636, 3.866], [-3.038, 7.636, 3.866], [3.038, 5.727, 4.196], [0.0, 5.727, 4.196], [-3.038, 5.727, 4.196], [-1.519, 4.734, 4.484], [0.0, 10.861, 4.484], [1.519, 4.734, 4.484], [-1.519, 7.997, 5.034], [-0.004, 1.888, 5.022], [1.526, 7.992, 5.074], [-1.515, 4.303, 6.296], [-0.005, 10.402, 6.27], [1.521, 4.23, 6.237], [-0.011, 1.415, 6.763], [-1.513, 7.534, 6.792], [1.53, 7.546, 6.859], [0.004, 6.571, 7.171], [-3.051, 6.57, 7.145], [3.053, 6.546, 7.183], [-3.053, 4.653, 7.402], [0.038, 4.666, 7.401], [3.017, 4.602, 7.396], [-0.026, 2.723, 8.113], [-1.468, 8.839, 8.131], [1.514, 8.901, 8.2], [1.499, 4.766, 8.725], [0.06, 10.922, 8.837], [-1.521, 4.881, 8.894], [-1.5, 3.022, 9.414], [1.549, 2.912, 9.461], [-0.03, 8.996, 9.638], [0.02, 0.151, 9.865], [-2.977, 7.197, 9.886], [3.0, 7.237, 9.979], [0.106, 7.153, 10.184], [-1.442, 6.236, 10.176], [-1.56, 9.672, 10.648], [0.022, 3.301, 10.745], [1.726, 5.471, 10.768], [1.675, 9.402, 10.979], [4.338, 6.036, 11.76], [-1.204, 1.888, 12.063], [-1.628, 5.874, 12.048], [-3.384, 4.659, 12.493], [1.605, 6.695, 12.673], [-0.255, 6.655, 13.506], [-0.963, 9.539, 14.434], [-1.009, 3.695, 14.599], [1.199, 9.633, 16.634], [1.384, 3.471, 16.581], [-3.264, 6.561, 16.545], [1.246, 6.556, 16.542], [-1.005, 6.578, 18.735], [3.549, 6.57, 18.647], [-1.011, 9.634, 18.771], [-0.992, 3.506, 18.68], [1.352, 9.587, 20.892], [1.199, 3.515, 20.886], [-3.304, 6.558, 20.851], [1.312, 6.557, 20.858]]}, "structure_relaxed_in_r2scan": {"lattice_angstrom": [[4.557, 6.128, 0.0], [-4.557, 6.128, 0.0], [-0.328, -1.106, 38.931]], "species": ["Te", "Te", "Y", "O", "Y", "O", "O", "Te", "Y", "Y", "Y", "O", "O", "O", "O", "Ga", "Ga", "Ga", "O", "O", "O", "Ga", "Ga", "Ga", "O", "O", "O", "O", "O", "O", "Ga", "Ga", "Ga", "O", "O", "O", "Ga", "Ga", "Ga", "O", "O", "O", "O", "O", "O", "Ga", "Ga", "Ga", "O", "O", "O", "Ga", "Ga", "Ga", "O", "O", "O", "O", "O", "O", "Ga", "Ga", "Ga", "O", "O", "O", "Ga", "Ga", "Ga", "O", "O", "O", "O", "O", "O", "Ga", "Ga", "Ga", "O", "O", "O", "Ga", "Ga", "Ga", "O", "O", "O", "O", "O", "O", "Ga", "Ga", "Ga", "O", "O", "O", "Ga", "Ga", "Ga", "O", "O", "O", "O", "O", "O", "Ga", "Ga", "Ga", "O", "O", "O", "Ga", "Ga", "Ga", "O", "O", "O", "O", "O", "O", "Ga", "Ga", "Ga", "Ga", "O", "O", "O", "Ga", "O", "O", "Y", "O", "O", "Y", "O", "Y", "O", "Y", "Te", "Te", "Y", "Y", "Te", "Te", "Y", "Y", "Te", "Te", "Y", "Y", "Te", "Te"], "cartesian_positions_angstrom": [[-0.624, 10.767, -16.204], [-0.711, 4.548, -15.952], [-0.352, 1.538, -15.536], [1.3, 1.963, -14.238], [1.907, 4.049, -14.002], [3.314, 7.458, -13.608], [0.784, 5.832, -13.407], [0.27, 10.132, -12.763], [-1.034, 5.286, -12.414], [1.665, 7.361, -12.284], [0.491, 1.416, -12.264], [1.254, 3.524, -11.956], [-2.567, 6.359, -11.12], [3.099, 6.432, -10.733], [0.118, 6.294, -10.761], [-1.441, 3.405, -10.318], [0.081, 9.576, -10.252], [1.595, 3.393, -10.159], [1.552, 8.458, -9.938], [0.132, 2.245, -9.923], [-1.419, 8.568, -9.868], [-1.442, 6.636, -9.593], [1.542, 6.579, -9.436], [-0.107, 0.475, -9.339], [0.047, 10.863, -8.876], [1.571, 4.699, -8.845], [-1.479, 4.695, -8.827], [-3.012, 6.755, -8.185], [0.023, 6.752, -8.119], [3.021, 6.742, -8.036], [-2.996, 4.854, -7.469], [-0.021, 4.851, -7.439], [3.035, 4.824, -7.371], [1.519, 9.076, -7.14], [0.014, 2.929, -7.149], [-1.513, 9.059, -7.109], [-3.03, 8.061, -6.82], [0.011, 8.081, -6.805], [3.038, 8.128, -6.771], [-1.518, 5.209, -6.262], [0.023, 11.318, -6.283], [1.503, 5.184, -6.27], [3.038, 7.62, -5.024], [0.005, 7.623, -5.034], [-3.04, 7.62, -5.042], [-1.519, 4.751, -4.484], [0.0, 10.878, -4.484], [1.519, 4.751, -4.484], [-1.519, 9.885, -4.196], [0.0, 3.757, -4.196], [1.519, 9.885, -4.196], [-1.519, 7.976, -3.866], [0.0, 1.848, -3.866], [1.519, 7.976, -3.866], [-1.519, 6.085, -3.178], [0.0, 12.213, -3.178], [1.519, 6.085, -3.178], [3.038, 8.141, -2.462], [0.0, 8.141, -2.462], [-3.038, 8.141, -2.462], [3.038, 6.251, -1.775], [0.0, 6.251, -1.775], [-3.038, 6.251, -1.775], [3.038, 4.341, -1.445], [0.0, 4.341, -1.445], [-3.038, 4.341, -1.445], [-1.519, 3.348, -1.156], [0.0, 9.476, -1.156], [1.519, 3.348, -1.156], [-1.519, 6.604, -0.616], [0.0, 0.476, -0.616], [1.519, 6.604, -0.616], [-1.519, 2.88, 0.616], [0.0, 9.008, 0.616], [1.519, 2.88, 0.616], [-1.519, 6.136, 1.156], [0.0, 0.008, 1.156], [1.519, 6.136, 1.156], [3.038, 5.143, 1.445], [0.0, 5.143, 1.445], [-3.038, 5.143, 1.445], [-1.519, 9.361, 1.775], [0.0, 3.233, 1.775], [1.519, 9.361, 1.775], [-1.519, 7.471, 2.462], [0.0, 1.343, 2.462], [1.519, 7.471, 2.462], [-1.519, 3.399, 3.178], [0.0, 9.527, 3.178], [1.519, 3.399, 3.178], [3.038, 7.636, 3.866], [0.0, 7.636, 3.866], [-3.038, 7.636, 3.866], [3.038, 5.727, 4.196], [0.0, 5.727, 4.196], [-3.038, 5.727, 4.196], [-1.519, 4.734, 4.484], [0.0, 10.861, 4.484], [1.519, 4.734, 4.484], [-1.52, 7.986, 5.016], [-0.006, 1.868, 5.009], [1.525, 7.978, 5.057], [-1.522, 4.302, 6.277], [-0.005, 10.406, 6.261], [1.512, 4.225, 6.219], [-0.018, 1.408, 6.775], [-1.519, 7.54, 6.797], [1.523, 7.55, 6.87], [-0.001, 6.562, 7.105], [-3.052, 6.557, 7.083], [3.041, 6.536, 7.145], [-3.05, 4.648, 7.426], [0.02, 4.659, 7.407], [3.008, 4.593, 7.409], [-0.052, 2.723, 8.096], [-1.489, 8.852, 8.107], [1.53, 8.904, 8.18], [1.477, 4.77, 8.692], [0.045, 10.933, 8.82], [-1.526, 4.887, 8.875], [-1.523, 3.016, 9.458], [1.527, 2.908, 9.46], [-0.035, 9.042, 9.706], [0.002, 0.115, 9.93], [-3.005, 7.187, 9.822], [2.982, 7.199, 10.021], [0.071, 7.173, 10.083], [-1.478, 6.251, 10.192], [-1.614, 9.709, 10.61], [-0.005, 3.294, 10.711], [1.569, 5.494, 10.761], [1.611, 9.443, 10.916], [4.47, 6.059, 11.812], [-1.185, 1.806, 12.135], [-1.529, 5.867, 12.034], [-3.293, 4.642, 12.585], [1.585, 6.708, 12.63], [-0.218, 6.617, 13.652], [-0.94, 9.502, 14.39], [-0.973, 3.651, 14.551], [1.245, 9.608, 16.633], [1.384, 3.444, 16.594], [-3.223, 6.534, 16.376], [1.315, 6.531, 16.469], [-0.977, 6.543, 18.648], [3.615, 6.538, 18.609], [-0.985, 9.603, 18.704], [-0.958, 3.477, 18.637], [1.356, 9.576, 20.739], [1.254, 3.5, 20.758], [-3.25, 6.542, 20.821], [1.356, 6.541, 20.851]]}}], "notes_on_the_results": {"notes": ["in cell 1 one or more of the contact's atoms have at least four O neighbours, as in their oxide, which the mixed layer's thickness can miss; the barrier is that of this reacted interface", "in cell 1 the two interfaces together hold much more O than the semiconductor's formula gives, as the search could add and remove atoms; a real contact with less O to draw on could have another barrier", "at electron barriers under 0.31 eV the Fermi level is inside r²SCAN's own conduction band, whose electrons may hold the barrier up", "in its cell the two crystals have mixed, so the interface isn't abrupt: the barrier there is that of the mixed layer found, and not of the contact's own crystal and face, and the interface energy includes the heat of that reaction, as far as this thin cell and short search let it go", "the search could add or remove atoms at the chemical potentials given, as if from a reservoir, and the interface energy includes what that gained; had the two crystals been their only source, with pure elements left over, the same cells would give −0.94 J/m², or less if those elements reacted in turn", "the valence edge is the highest level on the k-mesh, without spin–orbit coupling, so the gap and the hole barrier may be a little over this method's converged values"]}, "run_times": ["structure search with the learned potential PET-MAD, 2 runs (152 to 212 atoms): 629 to 646 s each on 16 vCPUs (AMD EPYC).", "r²SCAN relaxation (152 atoms): 155 s on 16 vCPUs (Intel Xeon).", "r²SCAN single point (152 atoms): 1,124 s on 16 vCPUs (Intel Xeon)."]}